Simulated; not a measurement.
{"formula": "BaZnCo2F8", "space_group": "P-1", "property": "refractive index and optical absorption", "method": {"name": "r²SCAN+U by independent particles, moved to HSE06's gap, without excitons, local fields, phonons or spin–orbit coupling", "program": "dft", "known_error": "We have no test on magnets, and in our tests on 54 other crystals with direct gaps over 1.2 eV, it missed the refractive index measured below the gap by 3% on average."}, "notes": ["In a magnet one shift for all transitions is crude, and those within an ion's own shell, which colour many such crystals, are missing.", "The onsets share the error of HSE06's gap. In our tests on 44 magnetic insulators of 3d metals, HSE06 missed the measured gap, mostly an edge of absorption, by 0.7 eV on average, and was usually too wide.", "The remaining notes are on the crystal's structure and ground state.", "In our tests on five chlorides and bromides, the gap in r²SCAN with a U was up to 1.5 eV too narrow. We have tested no fluoride, whose gap may be several eV too narrow.", "r²SCAN+U can choose the wrong magnetic order, or give one to a crystal that really has none."], "values": {"refractive_index_at_long_wavelengths": 1.52, "electronic_permittivity": 2.32, "refractive_index_at_589_nm": 1.53, "refractive_index_at_589_nm_by_polarisation": {"at 48° from b": 1.51, "at 43° from a": 1.54, "at 29° from c": 1.55}, "birefringence_at_long_wavelengths": 0.036, "birefringence_at_589_nm": 0.038, "abbe_number": 65, "onset_of_direct_absorption_at_1_per_μm_eV": 4.98, "onset_above_band_gap_eV": 0.28, "onset_of_direct_absorption_at_10_per_μm_eV": 7.31, "direct_absorption_at_589_nm_per_μm": 0, "efficiency_of_an_ideal_solar_cell_0.5_μm_thick_by_direct_absorption_percent": 0.0}, "structure": {"cell": {"a": 4.456, "b": 4.973, "c": 7.77, "alpha": 94.18, "beta": 92.9, "gamma": 93.1}, "sites": [["Ba", "1a", 0, 0, 0], ["Zn", "1b", 0, 0, 0.5], ["Co", "2i", 0.48, 0.5321, 0.6933], ["F", "2i", 0.1342, 0.2361, 0.3175], ["F", "2i", 0.1784, 0.2363, 0.7163], ["F", "2i", 0.3435, 0.7302, 0.4861], ["F", "2i", 0.4532, 0.7283, 0.9169]], "relaxed_in": "r²SCAN+U (U = 2.3 eV on Co)", "starting_structure": "a calculated one from the Alexandria database"}, "ground_state": {"method": "r²SCAN+U", "program": "dft", "energy_above_hull_meV_per_atom": 105, "magnetic_order": "antiferromagnetic"}, "notes_on_the_results": {"notes": ["Every transition is moved up by 0.97 eV, which makes the least direct gap 4.70 eV, as in HSE06. That is also its band gap.", "The transition across r²SCAN+U's least direct gap is weak: its Kane energy 2|p|²/m is 0.03 eV, as a mean over polarisations. No transition at that point up to 3.0 eV higher has a mean Kane energy of 1 eV.", "Some polarisation reaches 1 per μm at 4.91 eV, and at 5.75 eV all of them do, a spread of 0.85 eV. The first polarisation lies at 34° from c and the last at 17° from b, 76° apart. In between, the strongest absorption falls back to 0.27 per μm, at 5.29 eV.", "Up to 12 eV, the mean ε₂, smoothed by 0.1 eV, has a peak of 1.6 at 9.5 eV."]}, "run_times": {"this_property": ["HSE06 single point (24 atoms, 16 k-points, spin-polarised): 55 s on 16 vCPUs (AMD EPYC).", "r²SCAN+U single point with independent-particle optics (24 atoms, 120 k-points, 215 bands, k·p interpolation between the k-points, spin-polarised): 2.2 min on 16 vCPUs (AMD EPYC).", "r²SCAN+U single point with independent-particle optics (24 atoms, 120 k-points, 1 k-point for the optics, 72 empty bands, spin-polarised): 72 s on 16 vCPUs (AMD EPYC).", "Together these used 69 vCPU-minutes."]}}